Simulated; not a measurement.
{"formula": "Cu3VS4", "space_group": "P-43m", "property": "phonon spectrum", "method": {"name": "harmonic phonons by finite displacements in r²SCAN", "program": "The DFT code for the forces and phonopy 4.13 for the interpolation, with our own scripts for the force constants and sums", "known_error": "In our tests of r²SCAN on insulators without moments, the highest optical frequency at Γ, without any longitudinal shift, was typically 1.3% from the measured one (91 crystals) and the entropy at 298 K 1.2% (62), with nine in ten within about 6 and 4%, but one soft polar mode was 30% too low."}, "notes": ["The force constants are from frozen waves at 6 distinct wavevectors, on a superlattice that is at least 18 Å across.", "The LO–TO splitting is from Born charges and ε∞ found by perturbation theory with r²SCAN.", "The optical frequencies at Γ are without the shift of the longitudinal modes.", "The sums over the modes are given whether or not the crystal survives to each temperature, and leave out anharmonicity and thermal expansion.", "An instability between the calculated wavevectors could be missed, as could a weak one to a uniform strain.", "The Debye temperature is that of a Debye spectrum with the same mean frequency, and can lie far from the usual one, which rests on the sound waves.", "The dispersion's lines are in the reciprocal axes of the conventional cell, and run from Γ up to the wave that doubles the primitive cell. A point with * is interpolated, which is least sure for the lowest branches, and can make a real mode imaginary. At ζ = 0 the longitudinal modes have their shift for that direction.", "The remaining notes are on the crystal's structure and ground state.", "r²SCAN puts Cu's and Ag's filled d levels too high, so such a compound's gap is typically 0.6 to 1.1 eV too narrow, and can close."], "structure": {"cell": {"a": 5.375}, "sites": [["Cu", "3c", 0, 0.5, 0.5], ["V", "1b", 0.5, 0.5, 0.5], ["S", "4e", 0.2632, 0.2632, 0.2632]], "relaxed_in": "r²SCAN", "starting_structure": "a measured one from the Crystallography Open Database"}, "values": {"has_imaginary_modes": false, "highest_frequency_cm-1": 461, "optical_frequencies_at_gamma_cm-1": [93, 93, 93, 158, 158, 158, 212, 212, 212, 270, 270, 270, 292, 292, 292, 312, 312, 396, 451, 451, 451], "highest_longitudinal_frequency_at_gamma_cm-1": 459, "frequencies_at_zone_boundary_cm-1": {"M": [48, 82, 88, 88, 107, 107, 152, 154, 182, 201, 201, 214, 259, 274, 274, 291, 294, 303, 306, 306, 396, 456, 456, 457], "X": [50, 50, 87, 87, 99, 100, 155, 155, 169, 203, 211, 211, 265, 265, 279, 298, 298, 299, 300, 304, 396, 451, 451, 456], "R": [55, 55, 55, 116, 116, 116, 150, 150, 195, 204, 204, 204, 267, 267, 267, 285, 285, 313, 313, 313, 397, 461, 461, 461]}, "dispersion_cm-1": {"(ζ, 0, 0)": {"ζ = 0": [0, 0, 0, 93, 93, 93, 158, 158, 158, 211, 211, 213, 270, 270, 270, 292, 292, 293, 312, 312, 396, 451, 451, 459], "ζ = 1/8*": [17, 17, 38, 93, 93, 94, 158, 158, 159, 211, 211, 212, 269, 269, 271, 293, 293, 294, 311, 311, 396, 451, 451, 459], "ζ = 1/4*": [33, 33, 71, 91, 91, 96, 156, 156, 162, 209, 211, 211, 267, 267, 274, 295, 295, 295, 308, 308, 396, 451, 451, 458], "ζ = 3/8*": [45, 45, 88, 88, 93, 98, 155, 155, 166, 205, 211, 211, 266, 266, 277, 297, 297, 297, 304, 306, 396, 451, 451, 457], "ζ = 1/2": [50, 50, 87, 87, 99, 100, 155, 155, 169, 203, 211, 211, 265, 265, 279, 298, 298, 299, 300, 304, 396, 451, 451, 456]}, "(ζ, ζ, 0)": {"ζ = 0": [0, 0, 0, 93, 93, 93, 158, 158, 158, 211, 211, 213, 270, 270, 270, 292, 292, 293, 312, 312, 396, 451, 451, 459], "ζ = 1/8*": [26, 34, 48, 92, 92, 95, 157, 157, 160, 210, 211, 212, 268, 270, 270, 294, 294, 295, 310, 310, 396, 451, 451, 459], "ζ = 1/4": [50, 59, 82, 87, 92, 98, 155, 155, 165, 207, 210, 212, 264, 271, 272, 295, 297, 299, 306, 306, 396, 452, 453, 459], "ζ = 3/8*": [57, 70, 87, 92, 100, 104, 153, 155, 175, 203, 205, 213, 260, 273, 273, 293, 296, 302, 305, 306, 396, 454, 455, 458], "ζ = 1/2": [48, 82, 88, 88, 107, 107, 152, 154, 182, 201, 201, 214, 259, 274, 274, 291, 294, 303, 306, 306, 396, 456, 456, 457]}, "(ζ, ζ, ζ)": {"ζ = 0": [0, 0, 0, 93, 93, 93, 158, 158, 158, 211, 211, 213, 270, 270, 270, 292, 292, 293, 312, 312, 396, 451, 451, 459], "ζ = 1/8*": [37, 37, 56, 90, 94, 94, 157, 157, 160, 210, 210, 212, 269, 269, 270, 295, 295, 295, 309, 309, 396, 452, 452, 459], "ζ = 1/4*": [62, 62, 79, 96, 98, 98, 154, 154, 169, 207, 207, 212, 268, 268, 268, 294, 294, 302, 307, 307, 396, 454, 454, 460], "ζ = 3/8*": [61, 61, 64, 110, 110, 113, 152, 152, 185, 205, 205, 209, 267, 267, 268, 288, 288, 310, 311, 311, 397, 458, 458, 461], "ζ = 1/2": [55, 55, 55, 116, 116, 116, 150, 150, 195, 204, 204, 204, 267, 267, 267, 285, 285, 313, 313, 313, 397, 461, 461, 461]}}, "density_of_states": {"bin_width_cm-1": 25, "percent_of_modes": [0, 1, 8, 11, 5, 0, 11, 1, 12, 0, 12, 11, 11, 0, 0, 4, 0, 0, 12]}, "mean_frequency_cm-1": 236, "mean_frequency_by_element_cm-1": {"Cu": 143, "V": 323, "S": 284}, "debye_temperature_of_the_mean_frequency_K": 453, "widest_gap_cm-1": 83, "branch_groups": [{"branches": 6, "range_cm-1": [0, 116], "kinetic_energy_percent": {"Cu": 72, "S": 23}}, {"branches": 3, "range_cm-1": [150, 195], "kinetic_energy_percent": {"Cu": 87}}, {"branches": 3, "range_cm-1": [201, 214], "kinetic_energy_percent": {"S": 35, "Cu": 34, "V": 31}}, {"branches": 8, "range_cm-1": [259, 313], "kinetic_energy_percent": {"S": 87, "Cu": 12}}, {"branches": 1, "range_cm-1": [396, 397], "kinetic_energy_percent": {"S": 99}}, {"branches": 3, "range_cm-1": [451, 461], "kinetic_energy_percent": {"V": 51, "S": 47}}], "zero_point_energy_meV_per_atom": 43.9, "vibrational_free_energy_meV_per_atom": {"50 K": 43, "100 K": 41, "200 K": 26, "298 K": 2, "600 K": -112, "1000 K": -322}, "vibrational_entropy_J_per_K_mol_atoms": {"50 K": 2.7, "100 K": 8.4, "200 K": 19.3, "298 K": 27.5, "600 K": 43.8, "1000 K": 56.3}, "isochoric_heat_capacity_J_per_K_mol_atoms": {"50 K": 5.1, "100 K": 11.8, "200 K": 19.2, "298 K": 22.0, "600 K": 24.1, "1000 K": 24.6}, "isochoric_specific_heat_at_298_K_J_per_g_K": 0.475, "mean_on_site_force_constant_N_per_m": {"Cu": 96, "V": 374, "S": 172}, "rms_displacement_along_one_axis_at_298_K_Å": {"Cu": 0.111, "V": 0.077, "S": 0.095}, "rms_displacement_along_one_axis_at_0_K_Å": {"Cu": 0.049, "V": 0.039, "S": 0.049}}, "ground_state": {"method": "r²SCAN", "program": "dft", "energy_above_hull_meV_per_atom": 0, "magnetic_order": "none"}, "notes_on_the_results": {"notes": ["The zone's boundary is listed only where a wave doubles the cell. The softest mode there has 74% of its kinetic energy on Cu and 26% on S. Cu moves furthest."]}, "run_times": {"this_property": ["r²SCAN single point, 5 runs (8 atoms, 128 k-points): 14 to 28 s each on 4 vCPUs (AMD EPYC), summing to 1.7 min.", "r²SCAN single point, 25 runs: from 10 s (16 atoms, 4×4×4 k-mesh) to 33 s (32 atoms, 32 k-points) on 16 vCPUs (AMD EPYC), summing to 9.0 min.", "r²SCAN DFPT permittivity and Born charges with their ground state (8 atoms, 5×5×5 k-mesh, further k-points of its own for the field's response): 15 s on 4 vCPUs (AMD EPYC).", "phonopy, phonon spectrum and thermal properties from given force constants (8 atoms): 2 s on 4 vCPUs (Intel Xeon).", "phonopy, phonon density of states from given force constants (8 atoms): 1 s on 4 vCPUs (Intel Xeon).", "phonopy, phonon dispersion from given force constants (8 atoms): 2 s on 4 vCPUs (Intel Xeon).", "Together these used 2.5 vCPU-hours."]}}